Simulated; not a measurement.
{"formula": "SrPTe3", "space_group": "P2_1/c", "property": "doping limits", "method": {"name": "r²SCAN+rVV10 supercells of the charged native defects, at one k-point, corrected for their size, and set against HSE06's band edges", "program": "VASP 6.6.1, with our DFT code for the band edges and the permittivity, and pydefect 0.10.1 for the correction", "known_error": "Where two crystals' limits differed by 0.75 eV or more, the one with the lower value had reached the higher measured carrier density in 26 of 26 p-type pairs, mostly against three oxides, and 36 of 47 n-type ones, and in wide gaps the limits can be too hopeful by 0.7 eV or more."}, "notes": ["The limits are from vacancies of Sr, P and Te; the vacancy of a whole P₂Te₆ group; interstitial Sr, P and Te; the antisites Sr on P, Sr on Te, P on Sr, P on Te, Te on Sr and Te on P. Net charges are in brackets, with any spin. The elements' usual charges are no guide here, so each is taken with its electrons paired at growing charges of both signs, up to one that is too great for it, and beyond 4 only as far as its ions' full charges lead. One that involves only Sr keeps its usual charge, though. Unpaired electrons are tried where one of those states has a level for them. A listed state needn't be the defect's stable one anywhere in the gap, and at a high charge may include carriers that the host traps beside it. A defect that rebuilds its bonds in a way that wasn't calculated may cost less, which would make a limit too hopeful. No group was calculated as an interstitial. The supercell has 60 atoms, and its images lie 11.2 Å apart. There, at one mean-value k-point, away from Γ, VASP relaxed 212 defect structures with PBEsol, and then, with r²SCAN+rVV10, each defect's best at each charge that it held. A relaxation stops, often at its first step in the second functional, once it is predicted to gain under 4 meV more in the first or 8 meV in the second, and that gain is counted. One that runs out of steps may have up to 50 meV left. The size correction (after Kumagai and Oba) uses a static permittivity of 11.3 to 13.6 by axis.", "A limit is the Fermi level at which the first of these native defects costs nothing, and says nothing of whether a dopant dissolves or is shallow.", "The remaining notes are on the crystal's structure and ground state.", "The gap in r²SCAN+rVV10 is typically 20 to 30% too narrow, by our tests."], "values": {"host_band_gap_eV": 1.85, "p_type_limit_above_valence_band_eV": null, "n_type_limit_below_conduction_band_eV": 0.3, "growth_for_these_limits": "the only one that competing phases leave"}, "structure": {"cell": {"a": 7.653, "b": 8.181, "c": 12.729, "beta": 124.59}, "sites": [["Sr", "4e", 0.2223, 0.1022, 0.2546], ["P", "4e", 0.1124, 0.6027, 0.0591], ["Te", "4e", 0.1226, 0.1913, 0.9482], ["Te", "4e", 0.2696, 0.715, 0.9503], ["Te", "4e", 0.3774, 0.0102, 0.7705]], "relaxed_in": "r²SCAN+rVV10", "starting_structure": "a calculated one from the Alexandria database"}, "ground_state": {"method": "r²SCAN+rVV10", "program": "our DFT code", "energy_above_hull_meV_per_atom": 32, "magnetic_order": "none"}, "notes_on_the_results": {"notes": ["Aligned by the mean electrostatic potential, HSE06's valence-band top lies 0.26 eV below r²SCAN+rVV10's, and its conduction-band bottom 0.17 eV above r²SCAN+rVV10's, whose gap is 1.42 eV with the supercell's settings. These values leave out spin–orbit coupling, which narrows the ground state's gap by 0.06 eV. The chemical potentials are bounded by the crystal's competing phases, calculated in our DFT code with r²SCAN+rVV10 at 0 K. Any lower form of its own formula is ignored. These energies put the crystal 32 meV per atom above its competing phases of other formulas, so it is taken as level with them, which narrows the chemical potentials' range or fixes them.", "p-type limit: not settled, since the whole cell rearranged around one form of interstitial Te (6+), one form of Sr on P (5+), Te on P (5+) and Te on P (7+), which might pin first. The structures that did settle put it at −0.05 eV or more, counted from the valence-band top into the gap. Only with the Fermi level at that value would Te on Sr (2+) cost nothing. This is with chemical potentials, counted from the elements at 0 K, of −4.08 eV for Sr, 0.00 eV for P and 0.00 eV for Te, in equilibrium with elemental P, elemental Te and solid SrTe from the Materials Project.", "In that growth, with the Fermi level at the valence-band top, the formation energies, in the order in which the donors would pin it, are 0.11 eV for Te on Sr (2+), 0.13 eV for interstitial Te (2+), 0.35 eV for interstitial Te (4+), 0.27 eV for interstitial Te (3+, spin 1/2), 0.45 eV for interstitial P (3+), 0.24 eV for the P vacancy (+), 0.59 eV for Te on P (2+, spin 1/2), 0.64 eV for interstitial P (2+, spin 1/2), 0.33 eV for Te on P (+), 1.01 eV for Te on P (3+), 1.07 eV for P on Sr (3+), 0.73 eV for Sr on Te (2+), 2.29 eV for interstitial Te (6+), 1.96 eV for interstitial Te (5+, spin 1/2), 1.65 eV for Sr on P (3+), 1.15 eV for P on Sr (2+, spin 1/2), 0.61 eV for Te on Sr (+, spin 1/2), 1.24 eV for the Te vacancy (2+), 1.34 eV for interstitial Sr (2+), 3.45 eV for Sr on P (5+), 2.85 eV for the P₂Te₆ vacancy (4+), 0.81 eV for P on Te (+), 0.88 eV for interstitial Te (+, spin 1/2), 0.96 eV for interstitial P (+), 0.98 eV for P on Sr (+), 2.21 eV for Sr on P (2+, spin 1/2), 4.05 eV for the P₂Te₆ vacancy (3+, spin 1/2), 4.62 eV for the P₂Te₆ vacancy (2+), 2.54 eV for interstitial Sr (+, spin 1/2), 3.14 eV for Sr on P (+) and 5.61 eV for the P₂Te₆ vacancy (+, spin 1/2). Where a defect costs more at a greater charge, by these energies it never takes that charge with the Fermi level in the gap. For Sr on P (4+) and P on Te (3+) there is only a rough estimate from PBEsol, by which each would pin the Fermi level later. Te on Sr (2+) has 6 Te at 3.04 to 3.37 Å and 1 P at 3.63 Å, where Sr had 8 Te at 3.35 to 3.67 Å (of which 2 Te are now 3.77 to 4.10 Å away), and lies 0.5 Å off the site.", "n-type limit: 0.30 eV, counted from the conduction-band bottom into the gap. With the Fermi level there, the Sr vacancy (2−) costs nothing. By HSE06's edges that is too near the edge to tell whether n-type doping is hindered. This is in the same growth.", "In that growth, with the Fermi level at the conduction-band bottom, the formation energies, in the order in which the acceptors would pin it, are −0.59 eV for the Sr vacancy (2−), −0.05 eV for P on Te (−), 0.14 eV for P on Te (3−), 0.32 eV for the Te vacancy (4−), 0.24 eV for the P vacancy (3−), 0.21 eV for P on Te (2−, spin 1/2), 0.23 eV for the Te vacancy (2−), 0.54 eV for Te on Sr (4−), 0.54 eV for Te on P (3−), 0.88 eV for interstitial Te (4−), 0.44 eV for Te on Sr (2−), 0.54 eV for the P vacancy (2−, spin 1/2), 0.55 eV for Te on P (2−, spin 1/2), 1.59 eV for P on Sr (5−), 1.12 eV for P on Sr (3−), 1.52 eV for P on Sr (4−, spin 1/2), 0.88 eV for interstitial P (2−, spin 1/2), 1.42 eV for interstitial P (3−), 0.50 eV for interstitial P (−), 0.62 eV for the P vacancy (−), 2.05 eV for Sr on P (3−), 1.48 eV for interstitial Te (2−), 0.74 eV for Te on P (−), 0.81 eV for the Te vacancy (−, spin 1/2), 0.85 eV for the Sr vacancy (−, spin 1/2), 1.06 eV for interstitial Te (−, spin 1/2), 2.42 eV for Sr on Te (2−), 2.51 eV for Sr on P (2−, spin 1/2), 1.34 eV for P on Sr (−) and 2.96 eV for Sr on P (−). Where a defect costs more at a greater charge, by these energies it never takes that charge with the Fermi level in the gap. For the Te vacancy (6−), the P₂Te₆ vacancy (2−), the P₂Te₆ vacancy (4−), the P₂Te₆ vacancy (6−), the P₂Te₆ vacancy (8−), a lower form of Sr on Te (2−), Sr on Te (4−), a lower form of P on Sr (5−), P on Te (5−) and P on Te (7−) there is only a rough estimate from PBEsol, by which each would pin the Fermi level later. Around the Sr vacancy (2−), its 8 nearest Te (at first 3.35 to 3.67 Å away) move by up to 0.1 Å outwards and 0.2 Å inwards.", "The P vacancy (3+), the P vacancy (2+), the Te vacancy (4+), the Te vacancy (+), the Te vacancy (3+), Sr on Te (4+), Sr on Te (3+), Te on Sr (4+) and Te on Sr (3+) are left out, since each doesn't hold that charge here, and takes electrons from the valence band or from distant atoms. The Te vacancy (3−), interstitial Te (3−), Sr on Te (−), P on Sr (2−), Te on Sr (−) and Te on Sr (3−) are left out, since each doesn't hold that charge here, and gives electrons to the conduction band or to distant atoms. Whether a defect holds a charge was tested only in PBEsol or r²SCAN, so a state that is left out might be held with the Fermi level between r²SCAN's band edge and HSE06's. A hole or an electron in a wide orbital that is made of a band's own states is taken to move with that band's edge from r²SCAN to HSE06. The formation energies above include that change, which is 0.52 eV for the Te vacancy (2+), 0.17 eV for the P₂Te₆ vacancy (3+, spin 1/2), 0.52 eV for Sr on P (5+), 0.26 eV for P on Sr (2+, spin 1/2), 0.52 eV for Te on P (3+), 0.26 eV for Te on P (2+, spin 1/2), 0.26 eV for the Sr vacancy (−, spin 1/2), 0.17 eV for the Te vacancy (−, spin 1/2), 0.34 eV for interstitial P (3−), 0.34 eV for interstitial Te (2−), 0.17 eV for P on Sr (4−, spin 1/2) and 0.17 eV for P on Te (2−, spin 1/2)."]}, "run_times": {"this_property": ["Our DFT code, r²SCAN single point (20 atoms, 18 k-points): 14 s on 4 vCPUs (Intel Xeon).", "Our DFT code, r²SCAN single point (20 atoms, 60 k-points): 16 s on 16 vCPUs (AMD EPYC).", "Our DFT code, r²SCAN single point with band energies, 4 runs (20 atoms): from 18 s (36 k-points, bands at 4 k-points) to 29 s (18 k-points, bands at 70 k-points) on 16 vCPUs, summing to 96 s.", "Our DFT code, r²SCAN single point with band energies (20 atoms, 18 k-points, bands at 8 k-points): 21 s on 4 vCPUs (Intel Xeon).", "Our DFT code, HSE06 single point with band energies (20 atoms, 24 k-points, bands at 6 k-points): 9.5 min on 32 vCPUs (Intel Xeon).", "Our DFT code, r²SCAN DFPT Γ-point phonons, permittivity and Born charges with their ground state (20 atoms, 24 k-points, further k-points of its own for the field's response): 1.8 min on 16 vCPUs (AMD EPYC).", "pydefect, finite-size charge corrections, 273 runs: 1 to 4 s each on 4 vCPUs, summing to 12 min.", "Its runs, timed or not, include those on the perfect crystal, and any on an element, but not those behind its hull of competing phases."]}}